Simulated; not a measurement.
{"formula": "Cs2AgCaF6", "space_group": "P4/mmm", "property": "electric field gradients and quadrupole couplings", "method": {"name": "r²SCAN", "program": "dft", "known_error": "In our tests on 74 crystals, none a known magnet or with a U, 83 quadrupole couplings lay typically 10% from the measured ones, but small ones can be far off, and in four salts with nearly degenerate d orbitals Fe's Mössbauer splittings were mostly 1.6 to 3 times too large."}, "notes": ["The gradients are for atoms at rest. Vzz is the tensor's principal value of largest size. A coupling is the size of eQVzz/h, for the isotope's tabulated quadrupole moment Q (Stone, IAEA, INDC(NDS)-0833, 2021). A site's number counts its element's sites in the structure's order.", "The gradients are those of the magnetic state, whose order, uneven filling of the orbitals or slight distortion can give a site a gradient or an asymmetry that the structure's symmetry forbids. Where it makes a site's atoms differ, the largest is given. An NQR line leaves out the hyperfine field of that order, which would split it.", "The remaining notes are on the crystal's structure and ground state.", "Without a U, r²SCAN can turn an insulating oxide or halide with moments into a metal.", "r²SCAN can give a metal moments that are too large, or that the real one lacks, and can choose the wrong order."], "caution": "Some of these results are doubtful; see the notes after them.", "structure": {"cell": {"a": 4.494, "c": 8.888}, "sites": [["Cs", "2g", 0, 0, 0.2416], ["Ag", "1c", 0.5, 0.5, 0], ["Ca", "1d", 0.5, 0.5, 0.5], ["F", "2e", 0, 0.5, 0.5], ["F", "2f", 0, 0.5, 0], ["F", "2h", 0.5, 0.5, 0.2445]], "relaxed_in": "r²SCAN", "starting_structure": "a calculated one from the Alexandria database"}, "values": {"sites": {"Cs": {"Vzz_1e21_V_per_m2": -0.33, "asymmetry": 0.0, "isotope": "133Cs", "quadrupole_coupling_size_MHz": 0.027, "highest_NQR_line_MHz": 0.006}, "Ag": {"Vzz_1e21_V_per_m2": 4.51, "asymmetry": 0.0}, "Ca": {"Vzz_1e21_V_per_m2": 1.49, "asymmetry": 0.0, "Vzz_axis": "along c (towards a neighbouring F)", "isotope": "43Ca", "quadrupole_coupling_size_MHz": 1.47, "highest_NQR_line_MHz": 0.315}, "F1": {"Vzz_1e21_V_per_m2": 1.31, "asymmetry": 0.22}, "F2": {"Vzz_1e21_V_per_m2": 13.9, "asymmetry": 0.01}, "F3": {"Vzz_1e21_V_per_m2": 9.09, "asymmetry": 0.0}}}, "ground_state": {"method": "r²SCAN", "program": "dft", "energy_above_hull_meV_per_atom": 19, "magnetic_order": "antiferromagnetic", "kind_of_order_is_decided_in_this_method": false}, "notes_on_the_results": {"notes": ["At Cs, Ag, F1, F2 and F3, a coarser mesh of k-points may change the gradient by up to a quarter, or by 0.04 × 10²¹ V/m² where it is small.", "The remaining notes are on the crystal's structure and ground state.", "The magnetic order is undecided, since the lowest states are too close to rank with confidence.", "The Ag ions lie on a symmetry axis and, by a rough count from the net moment, may have their d level partly filled, and no run started from a Jahn–Teller distortion that alternates from ion to ion. So r²SCAN could have missed a gap that needs such a distortion, or an order of the orbitals or charges."]}, "run_times": {"this_property": ["r²SCAN single point with electric field gradients, 2 runs (20 atoms, spin-polarised): 75 s (256 k-points) and 76 s (512 k-points) on 16 vCPUs (Intel Xeon)."]}}